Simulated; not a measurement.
{"formula": "La3AgO", "space_group": "Cmcm", "property": "plasma frequency and Fermi velocity", "method": {"name": "r²SCAN+rVV10", "program": "The DFT code and BoltzTraP2 26.3.1", "known_error": "In our tests on 28 metals, its plasma frequencies missed the measured ones by 13% in the median and were mostly too high, most of all in the magnets Fe and FeSn, at 1.7 and 2.6 times the measured."}, "notes": ["BoltzTraP2 interpolated the bands from 908 irreducible k-points. The sums over the Fermi surface are at 300 K, without spin–orbit coupling. The plasma frequency is Drude's, unscreened. All electrons are taken to have one mean free path λ, which isn't calculated. Correlations that make electrons heavier are left out.", "These are the figures of the magnetic order that is given, and can change much with that order."], "caution": "The crystal's structure or ground state is in some doubt; see the notes after the results.", "structure": {"cell": {"a": 3.861, "b": 12.984, "c": 10.115}, "sites": [["La", "4c", 0, 0.0564, 0.25], ["La", "8f", 0, 0.3743, 0.0526], ["Ag", "4c", 0, 0.7539, 0.25], ["O", "4a", 0, 0, 0]], "relaxed_in": "r²SCAN+rVV10", "starting_structure": "a calculated one from the Alexandria database"}, "values": {"plasma_frequency_eV": 1.77, "rms_fermi_velocity_1e5_m_per_s": 2.26, "resistivity_times_mean_free_path_1e-16_ohm_m2": 39.2, "lowest_plasma_frequency_eV": 1.54, "highest_plasma_frequency_eV": 2.13, "resistivity_times_mean_free_path_along_best_axis_1e-16_ohm_m2": 26.3, "resistivity_times_mean_free_path_along_worst_axis_1e-16_ohm_m2": 53.2}, "ground_state": {"method": "r²SCAN+rVV10", "program": "dft", "energy_above_hull_meV_per_atom": null, "magnetic_order": "antiferromagnetic"}, "notes_on_the_results": {"notes": ["The plasma frequency is 2.13 eV along a, 1.56 along b and 1.54 along c, with a root mean square of 1.77. On their own k-mesh, these sums have 0.59 states per eV and atom at the Fermi level.", "The resistivity times λ is 26.3 × 10⁻¹⁶ Ω m² along a, 50.8 along c and 53.2 along b, with a harmonic mean of 39.2.", "The remaining notes are on the crystal's structure and ground state.", "The spin density's absolute value adds up to 1.42 μB per formula unit, and the moments within atomic spheres, without their signs, to 0.20. Before it's relaxed, this state lies 7.2 meV per atom below the one without spin. DFT often gives a metal weak moments that the real one lacks, so this one's may not be real.", "In its magnetic order, a distortion strains the crystal by up to 0.6% and shifts atoms by up to 0.02 Å, which is averaged out in the structure that is given.", "The energy above the hull has no value, since the competing phases weren't searched for spins that no one atom holds, which could lower them too. The crystal's state without spin lies at least 32 meV per atom above the hull, by our list of measured and predicted phases in the same method, and perhaps much more. Another structure of this formula, one built by analogy with a form of La₃AuO, in space group Pnma, lies 12 meV per atom below the crystal's state without spin."]}, "run_times": {"this_property": ["r²SCAN+rVV10 single point with band energies, 8 runs (20 atoms, 320 k-points, spin-polarised): from 2.5 min (bands at 43 k-points) to 13 min (bands at 454 k-points) on 16 vCPUs (Intel Xeon), summing to 57 min.", "BoltzTraP2, band interpolation and Boltzmann transport, 4 runs (20 atoms, 22 bands): from 6 s (124 irreducible k-points) to 14 s (908 irreducible k-points) on 4 vCPUs (AMD EPYC), summing to 35 s.", "Together these used 15 vCPU-hours."]}}